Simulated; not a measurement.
{"formula": "Au2ZrTe3", "space_group": "C2/m", "property": "spin–orbit splittings at the band edges", "method": {"name": "r²SCAN with spin–orbit coupling", "program": "dft", "known_error": "In our tests on 11 semiconductors with no atom heavier than tellurium, r²SCAN's split-off energies were typically 5% under the measured ones (in Carrier and Wei, arXiv:cond-mat/0403409), while its gaps are usually too narrow, and its spin splittings have had only one test against measurement (Sakano et al., arXiv:1205.3005)."}, "notes": ["The bands, and so the gap, were made self-consistent with spin–orbit coupling, with no atom moved.", "The crystal has an inversion, which with time reversal keeps every level twofold, so no band's spins are split.", "Coordinates of k are in the reciprocal axes of the conventional cell.", "The remaining notes are on the crystal's structure and ground state.", "Without spin–orbit coupling, a narrow gap in r²SCAN+rVV10 of a compound of Sb, Te, Hg or Tl can be too wide as well as too narrow."], "structure": {"cell": {"a": 20.698, "b": 4.2, "c": 7.523, "beta": 96.21}, "sites": [["Au", "4i", 0.0491, 0, 0.1515], ["Au", "4i", 0.296, 0, 0.5453], ["Zr", "4i", 0.354, 0, 0.9363], ["Te", "4i", 0.0923, 0, 0.8212], ["Te", "4i", 0.246, 0, 0.1948], ["Te", "4i", 0.4244, 0, 0.6238]], "relaxed_in": "r²SCAN+rVV10", "starting_structure": "a guess, made by putting other elements into another crystal's structure, and relaxing or resizing it with learned potentials"}, "values": {"r²SCAN_gap_without_the_coupling_eV": 0.37, "r²SCAN_gap_with_the_coupling_eV": 0.34, "valence_top_at": "Γ", "conduction_bottom_at": "zone-boundary point k = (0, 0, 0.5)", "valence_spin_splitting_meV": 0, "valence_spin_splitting_coefficient_α_eV_Å": 0, "conduction_spin_splitting_meV": 0, "conduction_spin_splitting_coefficient_α_eV_Å": 0}, "ground_state": {"method": "r²SCAN+rVV10", "program": "dft", "energy_above_hull_meV_per_atom": 26, "magnetic_order": "none"}, "notes_on_the_results": {"notes": ["Without the coupling, neither edge is a threefold level that lies clear of the other bands, so no split-off energy is given."]}, "run_times": {"this_property": ["r²SCAN single point, 2 runs (12 atoms): 9 s (36 k-points) and 22 s (135 k-points) on 4 vCPUs (AMD EPYC).", "r²SCAN single point with band energies, 2 runs (12 atoms, 80 k-points): 11 s (bands at 33 k-points) and 18 s (bands at 131 k-points) on 16 vCPUs (AMD EPYC).", "r²SCAN single point with band energies, 3 runs (12 atoms, 80 k-points): from 18 s (bands at 10 k-points) to 21 s (bands at 20 k-points) on 4 vCPUs (AMD EPYC), summing to 57 s.", "r²SCAN+SOC single point with band energies (12 atoms, 60 k-points, with a search for the band edges over many further k-points): 23 s on 16 vCPUs (AMD EPYC).", "Together these used 20 vCPU-minutes."]}}